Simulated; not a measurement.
{"formula": "La2ThPN5", "space_group": "I4/mcm", "property": "relaxed structure and formation energy", "method": {"name": "r²SCAN", "program": "our DFT code", "known_error": "On compounds other than oxides and halides in our tests, it missed measured formation enthalpies by 0.06 eV per atom and volumes by 1.6% on average. Its competing phases and elements may have used any of our builds. Put on one zero, their energies agreed within 0.13 meV per atom in nine of ten, but about one magnetic run in fifty ended in another state."}, "notes": ["A learned potential took the relaxation's first steps, and DFT finished it. No distortion of lower symmetry was looked for, except any that an order of spins or orbitals brings, so the crystal may be unstable against one.", "The values with spin–orbit coupling rest on a further run, with no atom moved. All the others leave it out. In our tests on ThN and ThTe, the coupling raised the formation energy by 0.01 eV per atom in our DFT code, but by 0.06 and 0.03 in VASP.", "The hull is built from a list of measured and predicted phases of these elements, in the same method. Most of those were relaxed by a learned potential and then loosely by DFT, which in a few left the potential's cell as it was.", "In our tests the cohesive energies of Th to Cm missed by up to 1 eV per atom.", "A label such as N1 counts that element's sites, in the structure's order.", "The formation energy is relative to double hcp La, fcc Th, black P (measured enthalpies usually start from red P or else from white P, which lies higher) and N₂ molecules.", "Our list of phases has no other structure of this formula, so none was compared.", "Thorium has no stable isotope, so this crystal is radioactive.", "The gap in r²SCAN is typically 20 to 30% too narrow, by our tests."], "values": {"formation_energy_eV_per_atom": -1.524, "energy_above_hull_meV_per_atom": 1, "cohesive_energy_eV_per_atom": 6.09, "band_gap_eV": 1.52, "gap_is_direct": false, "least_direct_gap_eV": 1.63, "density_g_per_cm3": 8.06, "volume_Å3_per_atom": 13.99, "magnetic_order": "none", "formation_energy_with_spin_orbit_eV_per_atom": -1.522, "band_gap_with_spin_orbit_eV": 1.46, "least_direct_gap_with_spin_orbit_eV": 1.57, "dimensions_of_bonding": 3, "is_polar": false, "nearest_neighbours_Å": {"P–N": 1.65, "La–N": 2.49, "Th–N": 2.76}, "neighbours": {"La": "8 N (2 at 2.49, 2 at 2.51 and 4 at 2.77 Å) and 1 La at 3.36 Å", "Th": "10 N (2 at 2.76 and 8 at 2.80 Å)", "P": "4 N at 1.65 Å", "N1": "4 La at 2.49 Å and 2 Th at 2.76 Å", "N2": "1 P at 1.65 Å, 3 La (1 at 2.51 and 2 at 2.77 Å) and 2 Th at 2.80 Å"}, "shortest_distances_of_other_pairs_Å": {"La–Th": 3.72}, "lowest_mixture_of_other_formulas": [{"formula": "ThPN3", "space_group": "Cmcm", "share_of_atoms": 0.556, "formation_energy_eV_per_atom": -1.52, "structure_is_by_analogy": true}, {"formula": "LaN", "space_group": "I4mm", "share_of_atoms": 0.444, "formation_energy_eV_per_atom": -1.531, "structure_is_from": "our own calculations"}], "energy_above_that_mixture_meV_per_atom": 1}, "structure": {"cell": {"a": 6.755, "c": 11.035}, "sites": [["La", "8h", 0.1756, 0.6756, 0], ["Th", "4a", 0, 0, 0.25], ["P", "4b", 0, 0.5, 0.25], ["N", "4c", 0, 0, 0], ["N", "16l", 0.1379, 0.6379, 0.34]], "relaxed_in": "r²SCAN", "before_relaxation": {"source": "a calculated one from the Alexandria database", "space_group": "I4/mcm", "cell": {"a": 6.772, "c": 11.051}, "sites": [["La", "8h", 0.1764, 0.6764, 0], ["Th", "4a", 0, 0, 0.25], ["P", "4b", 0, 0.5, 0.25], ["N", "4c", 0, 0, 0], ["N", "16l", 0.1382, 0.6382, 0.3405]]}}, "notes_on_the_results": {"notes": ["Through its 8 N, La shares faces with 5 La and 4 Th, edges with 2 P, and corners with 2 La, 4 Th and 2 P. Through its 10 N, Th shares faces with 8 La, edges with 4 Th and 4 P, and corners with 8 La and 2 Th. Through its 4 N, P shares edges with 4 La and 4 Th, and corners with 4 La.", "The LaN in the mixture lies 12 meV per atom below a measured form, which is in space group Fm-3m (COD 1537959).", "The relaxed crystal is itself among the listed phases, one from Alexandria.", "No moments survive from a start with parallel spins.", "The band gap is indirect, from Γ to the zone-boundary point k = (0, 0, 1). The least direct gap lies at the zone-boundary point k = (0, 0, 1). Here k is in the reciprocal axes of the conventional cell."]}, "run_times": {"relaxation_and_ground_state": ["The learned potential PET-MAD, first guess at the structure, which DFT may not use (18 atoms): 13 s on 4 vCPUs (AMD EPYC).", "Our DFT code, r²SCAN single point, 3 runs (18 atoms): from 11 s (3×3×3 k-mesh) to 30 s (75 k-points, spin-polarised) on 4 vCPUs (Intel Xeon), summing to 59 s.", "Our DFT code, r²SCAN relaxation (18 atoms, 75 k-points, 6 steps): 13 s on 16 vCPUs (Intel Xeon).", "Our DFT code, r²SCAN single point with band energies, 4 runs (18 atoms, 32 k-points): from 14 s (bands at 21 k-points) to 30 s (bands at 42 k-points) on 4 vCPUs (Intel Xeon), summing to 74 s.", "Our DFT code, r²SCAN+SOC single point with band energies (18 atoms, 3×3×3 k-mesh, bands at 10 k-points): 14 s on 16 vCPUs (Intel Xeon).", "Together these used 17 vCPU-minutes."]}}